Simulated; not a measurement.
{"formula": "Ca2NBr", "space_group": "R-3m", "property": "Bader charges", "method": {"name": "r²SCAN, with Bader's analysis of the density", "program": "our DFT code", "known_error": "In our tests on over 100 crystals, our DFT code's and VASP's mean charges of an element differed by 0.01 e in the median, and by about 0.3 e at most, in perchlorates, where our DFT code's match a calculation with all the electrons."}, "notes": ["A Bader charge is not an oxidation state: in a salt it's usually smaller, and in an alloy it also counts how the atoms share the space.", "Our own script averages the atoms' charges, and gives any maximum of the density on a bond between two like atoms of a non-metal or metalloid to those atoms.", "The remaining notes are on the crystal's structure and ground state.", "The gap in r²SCAN is typically 20 to 30% too narrow, by our tests."], "structure": {"cell": {"a": 3.701, "c": 20.581}, "sites": [["Ca", "6c", 0, 0, 0.2744], ["N", "3a", 0, 0, 0], ["Br", "3b", 0, 0, 0.5]], "relaxed_in": "r²SCAN", "starting_structure": "a calculated one from the Materials Project"}, "values": {"mean_charges_e": {"Ca": 1.44, "N": -2.04, "Br": -0.85}, "mean_basin_volumes_Å3": {"Ca": 13.3, "N": 21.7, "Br": 33.0}}, "ground_state": {"method": "r²SCAN", "program": "our DFT code", "energy_above_hull_meV_per_atom": 0, "magnetic_order": "none"}, "run_times": {"this_property": ["Our DFT code, r²SCAN single point with Bader charges (4 atoms, 500 k-points): 4 s on 4 vCPUs (AMD EPYC)."]}}